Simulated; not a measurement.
{"material": "A free film of monoclinic (P2₁/c) ZrO2 with (110) faces, 3 layers of cations thick, at its crystal's own lattice, bare", "series": ["A free film of monoclinic (P2₁/c) ZrO2 with (110) faces, at its crystal's own lattice, bare. What changes is the thickness.", "A free film of a compound in the phase monoclinic (P2₁/c) with (110) faces, 3 layers of cations thick, at its crystal's own lattice, bare. What changes is the compound.", "A free film of ZrO2 with faces that come from the fluorite cube's {110}, 3 layers of cations thick, at its crystal's own lattice, bare. What changes is the phase and its face."], "method": "Plane-wave PAW DFT in VASP 6.6.1, with static nuclei and a 600 eV cutoff, on a neutral periodic film of Zr6O12 with 14 Å of vacuum and a dipole correction. It was cut from the crystal's r²SCAN+rVV10 structure (indexed on a cell of 5.130, 5.234 and 5.291 Å at 90.0°, 99.1° and 90.0°), with a face of 5.291 × 7.328 Å at 96.4°. Energies are on a 2×1 k-mesh that is shifted off Γ. Levels are on a 2×2 one with Γ, which can miss a band's edge, and so are HSE06's energies, as differences from r²SCAN+rVV10's. One-shot HSE06 is HSE06's energy and levels on r²SCAN+rVV10's orbitals, without self-consistency. There is no vibrational energy, substrate or electrode. The learned potential PET-MAD, with an electrostatic term of ours, relaxed 484 arrangements of a face on 1 cut between the layers of cations, with the inside held, and then 10 whole films. It also relaxed 3 starts made from the forms that like films take at another thickness or strain, in a smaller cell or in a like compound. With steps from PET-MAD, r²SCAN+rVV10 relaxed 2 structures, and this is the lowest that keeps the phase. The others ended -0.62 eV from it. No larger cell was searched, and no other phase unless this film or a like one fell into it. Every atom was free, with no symmetry. The other functionals' values are single points on that structure and on its crystal's. By our own marks, a film keeps its phase if at most a twentieth of its middle layers' bonds break, as few are new, and as vectors they lie within 0.42 Å of the crystal's on average. A bond that moves by over 1.2 Å counts as broken.", "known_errors": ["r²SCAN+rVV10's bare surface energies, as means over Wulff shapes, against 17 measured on oxides, nearly all by calorimetry on powders: 28% off on average (our mark is 25%), and 7 are too large in size; the changes between them are 79% off (mark 50%), and 37 of 49 go the right way. This missed our marks. The measurements disagree too: monoclinic ZrO2 has 3.45 J/m² by its heat of solution (Radha et al., 2009), and 1.93 by that of adsorbing water (Drazin and Castro, 2015).", "r²SCAN+rVV10's shifts of the outer atoms, against 18 from diffraction on TiO2, Al2O3, MgO and ZnO: 64% off on average (our mark is 40%), and 12 are too large in size; 16 of 18 have the right sign. This missed our marks.", "The crystals' ionisation energies in HSE06, one-shot or self-consistent, against 9 from photoemission on oxides and GaN: 7% off on average (our mark is 10%), and 3 are too large in size; the changes between them are 71% off (mark 50%), and 24 of 27 go the right way. This missed our marks.", "A search with twice the effort, from another seed, found a lower form, by over 0.02 J/m², in 0 of 40 bare films that keep their phase. The largest gain was 0.00 J/m², or 0% of their mean surface energy.", "The records give the forms so found, but a film with no such start may have missed as much.", "In PBEsol, Quantum ESPRESSO's energies for each area differ from VASP's by 1.1% on average, in 82 of our bare films.", "On average over the 319 of our bare ZrO2 films that had both, one-shot HSE06 differs from self-consistent HSE06 by 0.2% in the energy for each area, +0.05 eV (+0.6%) in the ionisation energy and +0.12 eV (+2.4%) in the gap."], "doubts": ["Some of these results are doubtful; see the notes after them."], "thickness_at_the_crystal's_density_nm": 0.55, "r²SCAN+rVV10_phase": "Of the 17 bonds that its middle has as cut, it has broken 0, and it has made 0 new. As vectors they lie 0.25 Å from the crystal's. The coordination there is 6.3. So it keeps its phase. It is only metastable, as another film that was found lies 0.62 eV a cell (104 meV per cation) lower in r²SCAN+rVV10, at the same lattice. Of the 17 bonds that that one's middle has as cut, it has broken 5, and it has made 1 new. As vectors they lie 0.97 Å from the crystal's. The coordination there is 5.8. So it has left its phase, as it was cut.", "energies": {"about": "The film's energy over that of its crystal, for the area of its two faces, so it's their mean.", "surface_energy_J_per_m2": {"r²SCAN+rVV10": 2.009, "r²SCAN": 1.801, "PBEsol": 1.709, "LDA": 1.942, "one-shot HSE06": 1.704, "HSE06": 1.703, "spread_as_percent_of_the_main_value": 15}, "the_compound's_usual_phase": "monoclinic (P2₁/c)", "the_film's_energy_over_that_phase's_crystal_meV_per_cation": {"r²SCAN+rVV10": 1610.6, "r²SCAN": 1443.7, "PBEsol": 1370.4, "LDA": 1557.3, "one-shot HSE06": 1366.1, "HSE06": 1365.1}}, "r²SCAN+rVV10_stress": {"about": "The film's stress beyond its crystal's, as the mean of its two faces. It's positive where a face would shrink, and x is along the cell's first axis.", "surface_stress_N_per_m": {"xx": -0.25, "yy": 4.33, "xy": 0.31}}, "levels_eV": {"the_top's_vacuum_over_the_bottom's": {"r²SCAN+rVV10": -0.1, "r²SCAN": -0.1, "PBEsol": -0.09, "LDA": -0.1, "HSE06": -0.12}, "about_the_edges": "Against the vacuum beside each face. The film's own edges are its last filled and first empty levels, wherever in the film they lie. The crystal's edges are those of the bulk, placed by the mean potential at the middle layers' cations, so they leave out surface states and confinement.", "the_film's_own_edges": {"r²SCAN+rVV10": {"top": {"ionisation_energy": 5.41, "electron_affinity": 1.84}, "bottom": {"ionisation_energy": 5.52, "electron_affinity": 1.95}, "gap": 3.57}, "one-shot HSE06": {"top": {"ionisation_energy": 6.17, "electron_affinity": 1.51}, "bottom": {"ionisation_energy": 6.27, "electron_affinity": 1.61}, "gap": 4.66}, "HSE06": {"top": {"ionisation_energy": 6.09, "electron_affinity": 1.56}, "bottom": {"ionisation_energy": 6.21, "electron_affinity": 1.68}, "gap": 4.53}}, "the_crystal's_edges": {"r²SCAN+rVV10": {"top": {"ionisation_energy": 5.95, "electron_affinity": 1.81}, "bottom": {"ionisation_energy": 6.06, "electron_affinity": 1.91}, "gap": 4.15}, "one-shot HSE06": {"top": {"ionisation_energy": 6.69, "electron_affinity": 1.38}, "bottom": {"ionisation_energy": 6.79, "electron_affinity": 1.48}, "gap": 5.31}, "HSE06": {"top": {"ionisation_energy": 6.61, "electron_affinity": 1.39}, "bottom": {"ionisation_energy": 6.73, "electron_affinity": 1.51}, "gap": 5.22}}}, "r²SCAN+rVV10_structure": {"about": "Coordinations are Hoppe's effective ones, with their weighted bond lengths. An anion's charge is Bader's, with its hydrogens'. A face's anions are those down to 1.2 Å under its outer layer of cations.", "space_group_within_0.05_A": "P1", "its_cut_leaves_two_like_faces": false, "the_crystal": {"coordination": 6.7, "bond_A": 2.143, "bader_charge_e": 2.67, "anions": ["4 O on 3 cations at 2.10 Å, -1.31 e", "4 O on 4 cations at 2.21 Å, -1.36 e"]}, "layers_of_cations_from_the_top": {"coordination": [4.4, 6.3, 5.2], "bond_A": [2.044, 2.145, 2.078], "bader_charge_e": [2.58, 2.65, 2.6]}, "spacings_between_them_A": [2.001, 1.459], "their_changes_from_the_crystal's_percent": [-5.6, -4.0], "each_face's_anions_and_any_foreign_ones_inside": {"top": ["2 O on 2 cations at 2.03 Å, -1.26 e", "2 O on 3 cations at 2.20 Å, -1.35 e"], "bottom": ["1 O on 2 cations at 2.01 Å, -1.24 e", "4 O on 3 cations at 2.15 Å, -1.32 e"]}, "cell_A": [[5.291, 0.0, 0.0], [-0.814, 7.283, 0.0], [0.0, 0.0, 18.6]], "fractional_positions": {"O": "0.8709 0.2581 0.6250; 0.0567 0.7659 0.5776; 0.5854 0.7856 0.5748; 0.4263 0.3924 0.5693; 0.6426 0.0826 0.4999; 0.1294 0.0636 0.4953; 0.8075 0.4656 0.4873; 0.3061 0.5629 0.4470; 0.9808 0.7879 0.3967; 0.5034 0.9079 0.3931; 0.1379 0.2671 0.3817; 0.6684 0.2978 0.3750", "Zr": "0.7661 0.5074 0.5892; 0.8712 0.0060 0.5793; 0.3387 0.8251 0.4898; 0.4187 0.3024 0.4635; 0.8453 0.0407 0.4036; 0.9637 0.5055 0.3928"}}, "notes_on_the_results": {"doubts": ["Any faces with which it leaves its phase are passed over, so its faces needn't be those that it has at other thicknesses.", "No barrier towards the lower film was calculated, so this one may only rest on a shoulder on the way there."]}, "run_times": ["a crystal's r²SCAN+rVV10 relaxation in VASP, with steps from PET-MAD, 10 runs (12 to 24 atoms): 274 to 1,537 s each on 16 vCPUs (AMD EPYC, Intel Xeon).", "a search of the faces with the learned potential PET-MAD, 2 runs (18 atoms): 123 to 191 s each on 16 vCPUs (AMD EPYC, Intel Xeon).", "a film's r²SCAN+rVV10 relaxation in VASP, with steps from PET-MAD, 2 runs (18 atoms): 249 to 305 s each on 8 vCPUs (Intel Xeon).", "relaxations with the learned potential PET-MAD (18 atoms): 25 s on 8 vCPUs (AMD EPYC).", "a film's single points in VASP, in r²SCAN+rVV10, r²SCAN, PBEsol and the LDA, with Bader's charges by critic2 (18 atoms): 262 s on 8 vCPUs (Intel Xeon).", "a film's one-shot HSE06 single point in VASP, after one in r²SCAN+rVV10 (18 atoms): 222 s on 16 vCPUs (Intel Xeon).", "a film's HSE06 single point in VASP, after one in r²SCAN+rVV10 (18 atoms): 809 s on 16 vCPUs (Intel Xeon).", "a crystal's single points in VASP, in r²SCAN+rVV10, r²SCAN, PBEsol and the LDA, with Bader's charges by critic2 (12 atoms): 163 s on 8 vCPUs (Intel Xeon).", "a crystal's one-shot HSE06 single point in VASP, after one in r²SCAN+rVV10, 2 runs (12 atoms): 160 to 197 s each on 8 vCPUs (AMD EPYC, Intel Xeon).", "a crystal's HSE06 single point in VASP, after one in r²SCAN+rVV10, 2 runs (12 atoms): 1,028 to 1,148 s each on 32 vCPUs (AMD EPYC).", "a crystal's single points in VASP, in r²SCAN+rVV10, r²SCAN, PBEsol and the LDA, with Bader's charges by critic2 (12 atoms): 179 s on 16 vCPUs (AMD EPYC).", "a crystal's r²SCAN+rVV10 relaxation in VASP, with steps from PET-MAD, 2 runs (12 atoms): 330 to 446 s each on 8 vCPUs (Intel Xeon)."]}